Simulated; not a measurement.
{"formula": "Sr3Al2N4", "space_group": "Pnna", "property": "Bader charges", "method": {"name": "r²SCAN, with Bader's analysis of the density", "program": "our DFT code", "known_error": "In our tests on over 100 crystals, our DFT code's and VASP's mean charges of an element differed by 0.01 e in the median, and by about 0.3 e at most, in perchlorates, where our DFT code's match a calculation with all the electrons."}, "notes": ["A Bader charge is not an oxidation state: in a salt it's usually smaller, and in an alloy it also counts how the atoms share the space.", "Our own script averages the atoms' charges, and gives any maximum of the density on a bond between two like atoms of a non-metal or metalloid to those atoms.", "The remaining notes are on the crystal's structure and ground state.", "The gap in r²SCAN is typically 20 to 30% too narrow, by our tests."], "caution": "The crystal's structure or ground state is in some doubt; see the notes after the results.", "values": {"mean_charges_e": {"Sr": 1.45, "Al": 2.43, "N": -2.31}, "mean_basin_volumes_Å3": {"Sr": 17.8, "Al": 4.0, "N": 19.9}}, "structure": {"cell": {"a": 5.908, "b": 9.981, "c": 9.565}, "sites": [["Sr", "4c", 0.25, 0, 0.0949], ["Sr", "8e", 0.1167, 0.1551, 0.4151], ["Al", "4c", 0.25, 0, 0.77], ["Al", "4d", 0.6697, 0.25, 0.25], ["N", "8e", 0.0205, 0.0973, 0.6703], ["N", "8e", 0.132, 0.646, 0.6283]], "relaxed_in": "r²SCAN", "starting_structure": "a calculated one from the Materials Project"}, "ground_state": {"method": "r²SCAN", "program": "our DFT code", "energy_above_hull_meV_per_atom": 0, "magnetic_order": "none"}, "notes_on_the_results": {"notes": ["The remaining notes are on the crystal's structure and ground state.", "Learned potentials relaxed some other structures of this formula and put them higher, and DFT didn't calculate them, so one may still be lower."]}, "run_times": {"this_property": ["Our DFT code, r²SCAN single point with Bader charges (36 atoms, 72 k-points): 16 s on 16 vCPUs (AMD EPYC)."]}}